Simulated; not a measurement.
{"formula": "HfB2", "space_group": "P6/mmm", "property": "relaxed structure and ground state", "method": {"name": "SCAN", "program": "VASP 6.6.1", "in_general": "The crystal is relaxed with density functional theory in VASP, a plane-wave PAW code, using SCAN, a meta-GGA functional, with spin. DFT starts from a learned potential's guess (PET-MAD or PET-OMat) where that lies near the starting structure, and from the starting structure too where the guess goes far. A few collinear magnetic orders are tried wherever a moment survives, and the relaxation keeps the starting symmetry unless such an order lowers it. All this is at 0 K, for perfectly ordered crystals, without zero-point energy, spin–orbit coupling, a Hubbard U or long-range dispersion forces. VASP gives the energies, forces and stresses, and our own optimiser moves the atoms and the cell, with the stress corrected for the finite cutoff."}, "structure": {"cell": {"a": 3.12, "c": 3.481}, "sites": [["Hf", "1a", 0, 0, 0], ["B", "2d", "1/3", "2/3", 0.5]], "relaxed_in": "SCAN", "starting_structure": "a measured one from the Crystallography Open Database", "before_relaxation": {"space_group": "P6/mmm", "cell": {"a": 3.14, "c": 3.48}, "sites": [["Hf", "1a", 0, 0, 0], ["B", "2d", "1/3", "2/3", 0.5]]}}, "values": {"volume_Å3_per_atom": 9.78, "density_g_per_cm3": 11.33, "formation_energy_eV_per_atom": -1.021, "band_gap_eV": 0.0, "magnetic_order": "none"}, "measured": ["Measured at an unlisted temperature: a = 3.140 Å and c = 3.480 Å (Holleck, Journal of Nuclear Materials, 1967; COD 1510711). The relaxed volume is 1.2% smaller."], "notes_on_the_results": {"notes": ["Relaxed HfB₂: space group P6/mmm, 3 atoms in the primitive cell, 9.78 Å³ per atom, 11.33 g/cm³", "Neighbours: Hf has 12 B at 2.50 Å and 8 Hf (6 at 3.12 and 2 at 3.48 Å). B has 3 B at 1.80 Å and 6 Hf at 2.50 Å.", "Formation energy: −1.021 eV per atom, from hcp Hf (space group P6_3/mmc) and α-rhombohedral B (space group R-3m).", "Magnetism: no moments. No lower state came from starting with parallel spins.", "Band gap (SCAN): none, so it is a metal. Its electrons could fill whole bands, but these overlap the next by at least 1.63 eV. The density of states at the Fermi level, averaged over about 0.1 eV, is 0.09 per eV per atom."]}, "run_times": {"this_calculation": ["VASP, SCAN single point, 3 runs (3 atoms, light settings): from 17 s (900 k-points) to 56 s (900 k-points, spin-polarised) on 4 vCPUs (AMD EPYC), summing to 2.0 min.", "The learned potential PET-OMat, finite-difference Hessian to precondition DFT's relaxation, 2 runs (3 atoms): 7 to 8 s each on 4 vCPUs (AMD EPYC).", "VASP, SCAN relaxation, 2 runs (3 atoms, 3 steps): 59 s (900 k-points) and 2.2 min (4,335 k-points) on 4 vCPUs (AMD EPYC).", "VASP, SCAN single point with band energies (3 atoms, 1,859 k-points, bands at 288 k-points): 85 s on 4 vCPUs (AMD EPYC).", "Together these used 28 vCPU-minutes."]}}